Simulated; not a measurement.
{"series": "Core levels after adsorption of WCl6 on the close-packed faces of bare metals", "what_changes": "the metal", "about": "These values are gathered from the members' own records, and the series may have further members that aren't given here. A pair of members is compared in the methods that have both. The methods disagree on it if two put it in opposite orders, each by more than any stated margin, and it's otherwise too close to tell if one is within that margin. Signs are counted likewise. A percentage is null where the mean size is within the margin. Agreement between methods doesn't show that they're right.", "quantities": [{"quantity": "W 4f7/2 binding energy from the Fermi level, in eV", "methods_and_checks": ["Plane-wave PAW DFT in VASP 6.6.1, as the difference of total energies with and without a core hole, corrected on a surface for the hole's periodic images. Each functional takes the same structure, which r²SCAN+rVV10 in our DFT code relaxed, mostly from a learned potential's proposal. Each element's binding energies are tied to one measured line, so the functionals' agreement on their size shows little, and it's their changes between members that test them. The runs have a frozen core, and on our test molecules r²SCAN's 2p shifts of Al, Si, P and S were on average 6 to 7% larger than all-electron PySCF's, by up to 0.6 eV, and some metals' were off by as large a share or more. A small shift whose initial- and final-state parts nearly cancel can be off by a larger one. A member with unlike atoms of an element gives the sort that its note names. Unless the quantity names an element, that atom can be of another element from one member to the next, as the one that binds comes first. Outside metals each face has its own zero, its vacuum level, so a change of binding energy between faces includes that of their potentials, and spectra wouldn't show it as it stands. Members can differ in their site and coverage, and their own records have the known errors."], "members": [{"member": "bare Rh(111)", "note": "4f7/2 of W in WCl6, bonded to 6 Cl, and to Rh of the surface; its sort is unchecked against measurements", "r²SCAN": 32.47, "RPBE": 32.44, "PBEsol": 32.43}, {"member": "bare Ir(111)", "note": "4f7/2 of W in WCl6, bonded to 6 Cl, and to Ir of the surface; its sort is unchecked against measurements", "r²SCAN": 33.15, "RPBE": 33.01, "PBEsol": 32.97}], "agreement": {"margin": 0.1, "all methods": {"on_each_member's_sign": {"agree": 2, "disagree": 0}, "on_each_pair's_order": {"agree": 1, "disagree": 0}}, "RPBE against r²SCAN": {"on_each_member's_sign": {"agree": 2, "disagree": 0}, "on_each_pair's_order": {"agree": 1, "disagree": 0}, "mean_difference": -0.085, "mean_absolute_difference_as_percent_of_the_mean_size": 0.3, "mean_absolute_difference_in_changes_between_members_as_percent_of_their_mean_size": 16.2}, "PBEsol against r²SCAN": {"on_each_member's_sign": {"agree": 2, "disagree": 0}, "on_each_pair's_order": {"agree": 1, "disagree": 0}, "mean_difference": -0.11, "mean_absolute_difference_as_percent_of_the_mean_size": 0.3, "mean_absolute_difference_in_changes_between_members_as_percent_of_their_mean_size": 20.6}}}, {"quantity": "shift from free WCl6's W bonded to 6 Cl, in eV", "methods_and_checks": ["Plane-wave PAW DFT in VASP 6.6.1, as the difference of total energies with and without a core hole, corrected on a surface for the hole's periodic images. Each functional takes the same structure, which r²SCAN+rVV10 in our DFT code relaxed, mostly from a learned potential's proposal. Each element's binding energies are tied to one measured line, so the functionals' agreement on their size shows little, and it's their changes between members that test them. The runs have a frozen core, and on our test molecules r²SCAN's 2p shifts of Al, Si, P and S were on average 6 to 7% larger than all-electron PySCF's, by up to 0.6 eV, and some metals' were off by as large a share or more. A small shift whose initial- and final-state parts nearly cancel can be off by a larger one. A member with unlike atoms of an element gives the sort that its note names. Unless the quantity names an element, that atom can be of another element from one member to the next, as the one that binds comes first. Outside metals each face has its own zero, its vacuum level, so a change of binding energy between faces includes that of their potentials, and spectra wouldn't show it as it stands. Members can differ in their site and coverage, and their own records have the known errors."], "members": [{"member": "bare Rh(111)", "note": "4f7/2 of W in WCl6, bonded to 6 Cl, and to Rh of the surface; counted from free WCl6's W bonded to 6 Cl; its sort is unchecked against measurements", "r²SCAN": -5.57, "RPBE": -5.24, "PBEsol": -4.91}, {"member": "bare Ir(111)", "note": "4f7/2 of W in WCl6, bonded to 6 Cl, and to Ir of the surface; counted from free WCl6's W bonded to 6 Cl; its sort is unchecked against measurements", "r²SCAN": -4.46, "RPBE": -4.29, "PBEsol": -4.01}], "agreement": {"margin": 0.1, "all methods": {"on_each_member's_sign": {"agree": 2, "disagree": 0}, "on_each_pair's_order": {"agree": 1, "disagree": 0}}, "RPBE against r²SCAN": {"on_each_member's_sign": {"agree": 2, "disagree": 0}, "on_each_pair's_order": {"agree": 1, "disagree": 0}, "mean_difference": 0.25, "mean_absolute_difference_as_percent_of_the_mean_size": 5.0, "mean_absolute_difference_in_changes_between_members_as_percent_of_their_mean_size": 14.4}, "PBEsol against r²SCAN": {"on_each_member's_sign": {"agree": 2, "disagree": 0}, "on_each_pair's_order": {"agree": 1, "disagree": 0}, "mean_difference": 0.555, "mean_absolute_difference_as_percent_of_the_mean_size": 11.1, "mean_absolute_difference_in_changes_between_members_as_percent_of_their_mean_size": 18.9}}}, {"quantity": "Cl 2p3/2 binding energy from the Fermi level, in eV", "methods_and_checks": ["Plane-wave PAW DFT in VASP 6.6.1, as the difference of total energies with and without a core hole, corrected on a surface for the hole's periodic images. Each functional takes the same structure, which r²SCAN+rVV10 in our DFT code relaxed, mostly from a learned potential's proposal. Each element's binding energies are tied to one measured line, so the functionals' agreement on their size shows little, and it's their changes between members that test them. The runs have a frozen core, and on our test molecules r²SCAN's 2p shifts of Al, Si, P and S were on average 6 to 7% larger than all-electron PySCF's, by up to 0.6 eV, and some metals' were off by as large a share or more. A small shift whose initial- and final-state parts nearly cancel can be off by a larger one. A member with unlike atoms of an element gives the sort that its note names. Unless the quantity names an element, that atom can be of another element from one member to the next, as the one that binds comes first. Outside metals each face has its own zero, its vacuum level, so a change of binding energy between faces includes that of their potentials, and spectra wouldn't show it as it stands. Members can differ in their site and coverage, and their own records have the known errors."], "members": [{"member": "bare Rh(111)", "note": "2p3/2 of Cl in WCl6, bonded to W, and to 2 Rh of the surface; its sort is unchecked against measurements", "r²SCAN": 199.01, "RPBE": 199.11, "PBEsol": 199.16}, {"member": "bare Ir(111)", "note": "2p3/2 of Cl in WCl6, bonded to W, and to Ir of the surface; its sort is unchecked against measurements", "r²SCAN": 198.12, "RPBE": 198.24, "PBEsol": 198.3}], "agreement": {"margin": 0.1, "all methods": {"on_each_member's_sign": {"agree": 2, "disagree": 0}, "on_each_pair's_order": {"agree": 1, "disagree": 0}}, "RPBE against r²SCAN": {"on_each_member's_sign": {"agree": 2, "disagree": 0}, "on_each_pair's_order": {"agree": 1, "disagree": 0}, "mean_difference": 0.11, "mean_absolute_difference_as_percent_of_the_mean_size": 0.1, "mean_absolute_difference_in_changes_between_members_as_percent_of_their_mean_size": 2.2}, "PBEsol against r²SCAN": {"on_each_member's_sign": {"agree": 2, "disagree": 0}, "on_each_pair's_order": {"agree": 1, "disagree": 0}, "mean_difference": 0.165, "mean_absolute_difference_as_percent_of_the_mean_size": 0.1, "mean_absolute_difference_in_changes_between_members_as_percent_of_their_mean_size": 3.4}}}, {"quantity": "shift from free WCl6's Cl bonded to W, in eV", "methods_and_checks": ["Plane-wave PAW DFT in VASP 6.6.1, as the difference of total energies with and without a core hole, corrected on a surface for the hole's periodic images. Each functional takes the same structure, which r²SCAN+rVV10 in our DFT code relaxed, mostly from a learned potential's proposal. Each element's binding energies are tied to one measured line, so the functionals' agreement on their size shows little, and it's their changes between members that test them. The runs have a frozen core, and on our test molecules r²SCAN's 2p shifts of Al, Si, P and S were on average 6 to 7% larger than all-electron PySCF's, by up to 0.6 eV, and some metals' were off by as large a share or more. A small shift whose initial- and final-state parts nearly cancel can be off by a larger one. A member with unlike atoms of an element gives the sort that its note names. Unless the quantity names an element, that atom can be of another element from one member to the next, as the one that binds comes first. Outside metals each face has its own zero, its vacuum level, so a change of binding energy between faces includes that of their potentials, and spectra wouldn't show it as it stands. Members can differ in their site and coverage, and their own records have the known errors."], "members": [{"member": "bare Rh(111)", "note": "2p3/2 of Cl in WCl6, bonded to W, and to 2 Rh of the surface; counted from free WCl6's Cl bonded to W; its sort is unchecked against measurements", "r²SCAN": -1.54, "RPBE": -1.5, "PBEsol": -1.23}, {"member": "bare Ir(111)", "note": "2p3/2 of Cl in WCl6, bonded to W, and to Ir of the surface; counted from free WCl6's Cl bonded to W; its sort is unchecked against measurements", "r²SCAN": -2.0, "RPBE": -1.99, "PBEsol": -1.74}], "agreement": {"margin": 0.1, "all methods": {"on_each_member's_sign": {"agree": 2, "disagree": 0}, "on_each_pair's_order": {"agree": 1, "disagree": 0}}, "RPBE against r²SCAN": {"on_each_member's_sign": {"agree": 2, "disagree": 0}, "on_each_pair's_order": {"agree": 1, "disagree": 0}, "mean_difference": 0.025, "mean_absolute_difference_as_percent_of_the_mean_size": 1.4, "mean_absolute_difference_in_changes_between_members_as_percent_of_their_mean_size": 6.5}, "PBEsol against r²SCAN": {"on_each_member's_sign": {"agree": 2, "disagree": 0}, "on_each_pair's_order": {"agree": 1, "disagree": 0}, "mean_difference": 0.285, "mean_absolute_difference_as_percent_of_the_mean_size": 16.1, "mean_absolute_difference_in_changes_between_members_as_percent_of_their_mean_size": 10.9}}}, {"quantity": "shift from the substrate's own line, of a surface atom that the species has changed, in eV", "methods_and_checks": ["Plane-wave PAW DFT in VASP 6.6.1, as the difference of total energies with and without a core hole, corrected on a surface for the hole's periodic images. Each functional takes the same structure, which r²SCAN+rVV10 in our DFT code relaxed, mostly from a learned potential's proposal. Each element's binding energies are tied to one measured line, so the functionals' agreement on their size shows little, and it's their changes between members that test them. The runs have a frozen core, and on our test molecules r²SCAN's 2p shifts of Al, Si, P and S were on average 6 to 7% larger than all-electron PySCF's, by up to 0.6 eV, and some metals' were off by as large a share or more. A small shift whose initial- and final-state parts nearly cancel can be off by a larger one. A member with unlike atoms of an element gives the sort that its note names. Unless the quantity names an element, that atom can be of another element from one member to the next, as the one that binds comes first. Outside metals each face has its own zero, its vacuum level, so a change of binding energy between faces includes that of their potentials, and spectra wouldn't show it as it stands. Members can differ in their site and coverage, and their own records have the known errors."], "members": [{"member": "bare Rh(111)", "note": "3d5/2 of surface Rh bonded to 9 Rh, and to Cl of the species; its sort is unchecked against measurements", "r²SCAN": -0.26, "RPBE": -0.25, "PBEsol": -0.26}, {"member": "bare Ir(111)", "note": "4f7/2 of surface Ir bonded to 9 Ir, and to W of the species; its sort is unchecked against measurements", "r²SCAN": -0.01, "RPBE": -0.05, "PBEsol": -0.06}], "agreement": {"margin": 0.1, "all methods": {"on_each_member's_sign": {"agree": 1, "disagree": 0, "too_close_to_tell": 1}, "on_each_pair's_order": {"agree": 1, "disagree": 0}}, "RPBE against r²SCAN": {"on_each_member's_sign": {"agree": 1, "disagree": 0, "too_close_to_tell": 1}, "on_each_pair's_order": {"agree": 1, "disagree": 0}, "mean_difference": -0.015, "mean_absolute_difference_as_percent_of_the_mean_size": 18.5, "mean_absolute_difference_in_changes_between_members_as_percent_of_their_mean_size": 20.0}, "PBEsol against r²SCAN": {"on_each_member's_sign": {"agree": 1, "disagree": 0, "too_close_to_tell": 1}, "on_each_pair's_order": {"agree": 1, "disagree": 0}, "mean_difference": -0.025, "mean_absolute_difference_as_percent_of_the_mean_size": 18.5, "mean_absolute_difference_in_changes_between_members_as_percent_of_their_mean_size": 20.0}}}]}